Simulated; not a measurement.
{"formula": "C5H7ClN2O3S", "space_group": "P2_1/c", "property": "refractive index and optical absorption", "method": {"name": "r²SCAN+rVV10 by independent particles, moved to HSE06's gap, without excitons, local fields, phonons or spin–orbit coupling", "program": "dft", "known_error": "In our tests on three crystals of molecules or rare-gas atoms the refractive index was 6 to 9% too high, partly because their relaxed cells are denser than the measured ones."}, "notes": ["Local fields, which are strong in a molecule or a molecular ion, would lower the index most along its bonds, and can halve the birefringence, though they hardly changed a carbonate's.", "The onsets rest on HSE06's gap, which is too narrow in such crystals, and leave out excitons, which lower a real edge and so take back much of that error, or reverse it. In our two tests, that gap lay 0.3 and 0.4 eV above the measured edge of absorption.", "Coordinates of k are in the reciprocal axes of the conventional cell.", "The remaining notes are on the crystal's structure and ground state.", "In a crystal of molecules, the gap in r²SCAN+rVV10 was typically 35 to 45% narrower than by G₀W₀ in our tests."], "structure": {"cell": {"a": 8.317, "b": 7.552, "c": 13.104, "beta": 97.87}, "sites": [["C", "4e", 0.01, 0.2417, 0.0218], ["C", "4e", 0.0626, 0.0936, 0.1835], ["C", "4e", 0.1005, 0.5492, 0.3267], ["C", "4e", 0.121, 0.1923, 0.1064], ["C", "4e", 0.2001, 0.604, 0.4145], ["H", "4e", 0.0525, 0.1819, 0.4606], ["H", "4e", 0.1503, 0.0267, 0.7683], ["H", "4e", 0.3283, 0.5706, 0.4248], ["H", "4e", 0.3235, 0.7473, 0.087], ["H", "4e", 0.4188, 0.5848, 0.1606], ["H", "4e", 0.4799, 0.7048, 0.682], ["H", "4e", 0.4842, 0.191, 0.4252], ["O", "4e", 0.3373, 0.1522, 0.5148], ["O", "4e", 0.3665, 0.1353, 0.7012], ["O", "4e", 0.4194, 0.0854, 0.1187], ["N", "4e", 0.1468, 0.6985, 0.4894], ["N", "4e", 0.4342, 0.7057, 0.1268], ["S", "4e", 0.3294, 0.2497, 0.6101], ["Cl", "4e", 0.1871, 0.0248, 0.2924]], "relaxed_in": "r²SCAN+rVV10", "starting_structure": "a measured one from the Crystallography Open Database"}, "values": {"refractive_index_at_long_wavelengths": 1.7, "electronic_permittivity": 2.9, "refractive_index_at_589_nm": 1.73, "refractive_index_at_589_nm_by_polarisation": {"along b": 1.62, "at 32° from c": 1.72, "at 40° from a": 1.86}, "birefringence_at_long_wavelengths": 0.218, "birefringence_at_589_nm": 0.243, "abbe_number": 31, "onset_of_direct_absorption_at_1_per_μm_eV": 5.17, "onset_above_band_gap_eV": 0.08, "onset_of_direct_absorption_at_10_per_μm_eV": 5.47, "direct_absorption_at_589_nm_per_μm": 0, "efficiency_of_an_ideal_solar_cell_0.5_μm_thick_by_direct_absorption_percent": 0.0}, "ground_state": {"method": "r²SCAN+rVV10", "program": "dft", "energy_above_hull_meV_per_atom": 218, "magnetic_order": "none"}, "notes_on_the_results": {"notes": ["Every transition is moved up by 0.96 eV, which makes the least direct gap 5.10 eV, as in HSE06. That is also its band gap, to within 0.02 eV.", "The transition across r²SCAN+rVV10's least direct gap, at the zone-boundary point k = (0.5, 0, 0), is forbidden or nearly so: its Kane energy 2|p|²/m is under 0.01 eV. The first transition at that point whose mean Kane energy is 1 eV or more lies 0.41 eV higher.", "The polarisations' onsets lie close together: their spread, from where one reaches 1 per μm to where all do, is 0.05 eV.", "Up to 12 eV, the mean ε₂, smoothed by 0.1 eV, has peaks of 7.2 at 5.9 eV, 0.86 at 7.4 eV, 1.2 at 8.5 eV and 5.0 at 11.5 eV."]}, "run_times": {"this_property": ["HSE06 single point with band energies (76 atoms, 8 k-points, bands at 4 k-points): 40 s on 32 vCPUs (Intel Xeon).", "r²SCAN+rVV10 single point with independent-particle optics (76 atoms, 24 k-points, 327 bands, k·p interpolation between the k-points): 67 s on 16 vCPUs (Intel Xeon).", "r²SCAN+rVV10 single point with independent-particle optics (76 atoms, 24 k-points, 1 k-point for the optics, 118 empty bands): 58 s on 16 vCPUs (Intel Xeon).", "Together these used 55 vCPU-minutes."]}}